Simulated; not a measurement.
{"formula": "Ho3CrB7", "space_group": "Cmcm", "property": "altermagnetism and spin splitting", "method": {"name": "r²SCAN", "program": "our DFT code", "known_error": "Its classing of a given order agreed with a second analysis for all 137 antiferromagnets in our tests, so it is as sure as the calculated order and structure."}, "notes": ["The class leaves out the moments of the 4f electrons that are held in the core, and so holds only while those have no order of their own.", "The remaining notes are on the crystal's structure and ground state.", "Ho is calculated as trivalent, with its 4f electrons held in the core, so their moment and levels are left out. Its PAW file is pslibrary's, regenerated with an added f projector that was set by agreement with VASP.", "r²SCAN can give a metal moments that are too large, or that the real one lacks, and can choose the wrong order."], "structure": {"cell": {"a": 3.434, "b": 15.709, "c": 9.306}, "sites": [["Ho", "4c", 0, 0.2425, 0.25], ["Ho", "8f", 0, 0.1056, 0.5599], ["Cr", "4c", 0, 0.0532, 0.25], ["B", "4c", 0, 0.4581, 0.25], ["B", "8f", 0, 0.2731, 0.5329], ["B", "8f", 0, 0.3691, 0.651], ["B", "8f", 0, 0.4792, 0.5961]], "relaxed_in": "r²SCAN", "starting_structure": "a measured one from the Crystallography Open Database"}, "values": {"is_altermagnet_without_4f_moments": false, "largest_spin_moment_within_a_sphere_without_4f_moments_μB": 1.57}, "ground_state": {"method": "r²SCAN", "program": "our DFT code", "energy_above_hull_meV_per_atom": 0, "magnetic_order_without_4f_moments": "antiferromagnetic"}, "notes_on_the_results": {"notes": ["In the calculated order, spins are parallel out to 3.43 Å, and opposed in all of the Cr–Cr pairs at 4.94 Å and in all at 6.02 Å. The real crystal's pattern can be another.", "It isn't an altermagnet, since a translation takes one spin's atoms to the other's, which makes the two spins' bands the same at every k-point. None of the orders that were searched is one."]}}